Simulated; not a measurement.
{"formula": "Fe5CoPt2", "space_group": "I4/mmm", "property": "orbital make-up of the electronic states", "method": {"name": "r²SCAN, with Löwdin's projections of the states", "program": "our DFT code", "known_error": "In our tests on 61 crystals, our DFT code and VASP agreed within 0.05 eV on a centre and 1 point on a share nine times in ten, but another choice of orbitals often changes a share by 10 to 60% of itself, and typically moves a centre by 0.1 eV, or by 0.3 for an early metal's d and 0.7 for a metal's p."}, "notes": ["Our DFT code projects the states on free atoms' orbitals, made orthogonal by Löwdin's method, and our own script averages over energy, so counts and shares are approximate.", "A shell's centre is the mean energy of the middle 80% of its filled states, over all its element's atoms, and its marks are the means around their 10% and 90% points. Its count includes its share of the bonds, so a formally empty shell has one too.", "Energies are from the Fermi level, and states are counted down to −12 eV. A shell may have gaps between its marks, so its centre is a mean and needn't be a level. Weight in a distant band can pull a mark far out, and the centre too.", "Densities of states are of both spins, and are converged to about 5%, except beside narrow peaks and in dips. Those at the Fermi level are averaged over about 0.1 eV, so beside a steep edge they take in its tail.", "The rest of the states lies in shells that aren't named, such as most elements' outer s, or in no orbital, as between the atoms. Most metals' empty p shells aren't projected on, so their neighbours' counts and shares take in part of that weight.", "These states are calculated without spin–orbit coupling, which would split Pt 5d.", "The remaining notes are on the crystal's structure and ground state.", "r²SCAN puts the magnetic metals Cr, Fe and Co too low in energy beside many of their compounds, so one that has been made can seem unstable, most of all where that element is among its competing phases.", "r²SCAN can give a metal moments that are too large, or that the real one lacks, and can choose the wrong order."], "structure": {"cell": {"a": 5.639, "c": 6.543}, "sites": [["Fe", "2a", 0, 0, 0], ["Fe", "8f", 0.25, 0.25, 0.25], ["Co", "2b", 0, 0, 0.5], ["Pt", "4c", 0, 0.5, 0]], "relaxed_in": "r²SCAN", "starting_structure": "a calculated one from the Alexandria database"}, "values": {"filled_shells": {"Fe 3d": {"electrons_per_atom": 6.6, "centre_eV": -3.27, "lower_mark_eV": -5.5, "upper_mark_eV": -1.1}, "Co 3d": {"electrons_per_atom": 7.8, "centre_eV": -2.67, "lower_mark_eV": -4.8, "upper_mark_eV": -1.4}, "Pt 5d": {"electrons_per_atom": 9.0, "centre_eV": -4.27, "lower_mark_eV": -6.1, "upper_mark_eV": -1.8}}, "states_at_the_fermi_level_per_eV_per_atom": 0.59, "mean_states_per_eV_per_atom_in_ranges_from_the_fermi_level": {"−1.5 to 0 eV": 0.69, "−0.3 to 0 eV": 0.56, "0 to 0.3 eV": 0.73, "0 to 1.5 eV": 0.91}, "shares_at_the_fermi_level_percent": {"Fe 3d": 64, "Pt 5d": 11, "Co 3d": 6, "the rest": 19}, "states_at_the_fermi_level_per_eV_per_atom_of_its_element": {"Fe 3d": 0.61, "Co 3d": 0.27, "Pt 5d": 0.26}}, "ground_state": {"method": "r²SCAN", "program": "our DFT code", "energy_above_hull_meV_per_atom": 55, "magnetic_order": "ferromagnetic"}, "repeats": [{"of": "the analysis of the shells", "report": ["Our own script projected VASP's r²SCAN states of our DFT code's structure on free atoms' orbitals, made orthogonal by Löwdin's method, so counts and shares are approximate.", "Filled states per atom, of the shells that this analysis covers, with their centre, and in brackets their mean energies around the 10% and the 90% mark: Fe 3d, 6.6 electrons at −3.27 eV (−5.54 to −1.09); Co 3d, 7.8 electrons at −2.68 eV (−4.83 to −1.36); Pt 5d, 9.0 electrons at −4.27 eV (−6.09 to −1.82).", "Energies are from the Fermi level, and states are counted down to −12 eV. A shell may have gaps between its marks, and a little weight in a distant band can pull either one far out."]}, {"of": "the analysis of the Fermi level", "report": ["Our own script projected VASP's r²SCAN states of our DFT code's structure on free atoms' orbitals, made orthogonal by Löwdin's method, so counts and shares are approximate.", "States at the Fermi level, per eV and per atom of each element: Fe 3d 0.605, Co 3d 0.267 and Pt 5d 0.263. So the states there are 64% Fe 3d, 6% Co 3d, 11% Pt 5d and 19% in other orbitals.", "All the states, of both spins, per eV and atom: 0.590 at the Fermi level. Below it they average 0.557 over 0.3 eV and 0.682 over 1.5 eV, and above it 0.718 and 0.899.", "Within 1.5 eV of the Fermi level, and averaged over about 0.1 eV, that density is highest (1.49) at the upper end of that range. It is lowest (0.41) at −0.55 eV."]}], "notes_on_the_results": {"notes": ["Within 1.5 eV of the Fermi level the density of states, per eV and atom and averaged over about 0.1 eV, is highest (1.51) at the upper end of that range. Within 1.5 eV of the Fermi level it is lowest (0.42) at −0.60 eV."]}, "run_times": {"this_property": ["Our DFT code, r²SCAN single point with density of states (8 atoms, 9×9×9 k-mesh, 17×17×17 k-mesh for the density of states, spin-polarised): 52 s on 16 vCPUs (Intel Xeon)."]}}